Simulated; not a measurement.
{"formula": "La2MgAu4Ga3", "space_group": "P-4m2", "property": "electric field gradients and quadrupole couplings", "method": {"name": "r²SCAN", "program": "dft", "known_error": "These runs use's own PAW data, which differ from the ground state's."}, "notes": ["The gradients are for atoms at rest. Vzz is the tensor's principal value of largest size. A coupling is the size of eQVzz/h, for the isotope's tabulated quadrupole moment Q (Stone, IAEA, INDC(NDS)-0833, 2021). A site's number counts its element's sites in the structure's order.", "Spin–orbit coupling is left out, which can move the gradients at and beside Au. In our tests it moved some heavy elements' by next to nothing, and Bi's in Bi₂Se₃ by over half."], "caution": "Some of these results are doubtful; see the notes after them.", "structure": {"cell": {"a": 4.474, "c": 10.645}, "sites": [["La", "2g", 0, 0.5, 0.2593], ["Mg", "1a", 0, 0, 0], ["Au", "1c", 0.5, 0.5, 0.5], ["Au", "1d", 0, 0, 0.5], ["Au", "2g", 0, 0.5, 0.8653], ["Ga", "1b", 0.5, 0.5, 0], ["Ga", "2g", 0, 0.5, 0.6289]], "relaxed_in": "r²SCAN", "starting_structure": "a calculated one from the Alexandria database"}, "values": {"sites": {"La": {"Vzz_1e21_V_per_m2": 6.13, "asymmetry": 0.15, "isotope": "139La", "quadrupole_coupling_size_MHz": 30.5, "highest_NQR_line_MHz": 6.52}, "Mg": {"Vzz_1e21_V_per_m2": 0.04, "asymmetry": 0.0, "isotope": "25Mg", "quadrupole_coupling_size_MHz": 0.209, "highest_NQR_line_MHz": 0.063}, "Au1": {"Vzz_1e21_V_per_m2": -6.3, "asymmetry": 0.0, "Vzz_axis": "along c", "isotope": "197Au", "quadrupole_coupling_size_MHz": 83.3, "highest_NQR_line_MHz": 41.6}, "Au2": {"Vzz_1e21_V_per_m2": -7.06, "asymmetry": 0.0, "Vzz_axis": "along c", "isotope": "197Au", "quadrupole_coupling_size_MHz": 93.3, "highest_NQR_line_MHz": 46.7}, "Au3": {"Vzz_1e21_V_per_m2": 14.7, "asymmetry": 0.84, "Vzz_axis": "at right angles to c", "isotope": "197Au", "quadrupole_coupling_size_MHz": 195, "highest_NQR_line_MHz": 108}, "Ga1": {"Vzz_1e21_V_per_m2": 0.95, "asymmetry": 0.0, "isotope": "69Ga", "quadrupole_coupling_size_MHz": 3.94, "highest_NQR_line_MHz": 1.97}, "Ga2": {"Vzz_1e21_V_per_m2": -0.35, "asymmetry": 0.85, "isotope": "69Ga", "quadrupole_coupling_size_MHz": 1.47, "highest_NQR_line_MHz": 0.816}}}, "ground_state": {"method": "r²SCAN", "program": "dft", "energy_above_hull_meV_per_atom": 35, "magnetic_order": "none"}, "notes_on_the_results": {"notes": ["By Löwdin's projections in the DFT code, Au1's d orbitals hold 9.59 electrons, and dxy + dx²−y² − (dxz + dyz)/2 − dz² is +0.02, with z along the axis of Vzz; Au2's d orbitals hold 9.59 electrons, and dxy + dx²−y² − (dxz + dyz)/2 − dz² is +0.03, with z along the axis of Vzz; Au3's d orbitals hold 9.61 electrons, and dxy + dx²−y² − (dxz + dyz)/2 − dz² is −0.04, with z along the axis of Vzz. These counts move charge from anions to cations, so they compare only between sites with like neighbours, and to about 0.03 electron. A positive imbalance makes Vzz more positive, but uneven p orbitals, which aren't counted, often outweigh it.", "The gradient at Au1, Au2 and Au3 is less sure than the known error says. Those of linear gold(I) were 11 to 38% too small, and those of square-planar gold(III) up to 1.9 mm/s off, most of all where the measured one is near zero.", "At La, Mg, Ga1 and Ga2, a coarser mesh of k-points may change the gradient by up to a quarter, or by 0.04 × 10²¹ V/m² where it is small.", "Where the asymmetry is near 1, Vzz's sign and axis say little."]}, "run_times": {"this_property": ["r²SCAN single point with electric field gradients (10 atoms, 1,960 k-points): 2.3 min on 4 vCPUs (Intel Xeon).", "r²SCAN single point with electric field gradients on a coarser k-mesh as a check (10 atoms, 864 k-points): 82 s on 4 vCPUs (Intel Xeon).", "r²SCAN single point (10 atoms, 432 k-points): 49 s on 4 vCPUs (AMD EPYC).", "Together these used 18 vCPU-minutes."]}}